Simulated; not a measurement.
{"formula": "Fr3PuO4(OH)2·3H2O", "space_group": "C2/c", "property": "relaxed structure and formation energy", "method": {"name": "r²SCAN+U (U = 1 eV on Pu)", "program": "dft", "known_error": "On 18 oxides and halides of Np and Pu in our tests, each left out of the fit of its elements' energies, it missed measured formation enthalpies by 0.04 eV per atom on average, but, partly against estimated enthalpies, it put some halides 0.05 to 0.27 too low."}, "notes": ["DFT took every step of the relaxation. No distortion of lower symmetry was looked for, except any that an order of spins or orbitals brings, so the crystal may be unstable against one.", "The values with spin–orbit coupling rest on a further run, with no atom moved and the spins started along c. All the others leave it out.", "The hull is built from a list of measured and predicted phases of these elements, in the same method. Most of those were relaxed by a learned potential and then loosely by DFT, which in a few left the potential's cell as it was.", "The energies of the metals with a U, and of O₂, F₂ and Cl₂, each have a shift that is fitted to measured formation enthalpies.", "The density takes Pu's mass number as 244.", "The formation energy leaves out zero-point energy, which matters with so much hydrogen.", "A label such as Fr1 counts that element's sites, in the structure's order.", "Our list of phases has no other structure of this formula, so none was compared.", "Nearly all the compounds of Fr from which the hull is built are copies of like elements' compounds, so a missing competing phase is likelier than usual.", "The moments on plutonium are the spins alone, without the orbital moment, which opposes the spin and is usually as large or larger. The real moments on plutonium, and their order, may be quite different, or they may vanish.", "Francium and plutonium have no stable isotopes, so this crystal is radioactive.", "The formation energy isn't corrected for spin–orbit coupling.", "In our tests on NpO₂ and PuO₂, the gap in r²SCAN+U was 0.9 to 1.4 eV too narrow (against the measured gaps in McCleskey et al., J. Appl. Phys. 113, 013515, 2013).", "With spin–orbit coupling a gap in r²SCAN+U is usually too narrow, so it needn't be nearer the real one than the gap without.", "r²SCAN+U can choose the wrong magnetic order, or give one to a crystal that really has none."], "caution": "Some of these results are doubtful; see the notes after them.", "values": {"formation_energy_eV_per_atom": -1.595, "energy_above_hull_meV_per_atom": 0, "band_gap_eV": 2.63, "gap_is_direct": false, "least_direct_gap_eV": 2.74, "density_g_per_cm3": 5.85, "volume_Å3_per_atom": 14.39, "magnetic_order": "ferromagnetic", "kind_of_order_is_decided_in_this_method": false, "net_moment_μB_per_formula_unit": 1.0, "band_gap_with_spin_orbit_eV": 2.11, "dimensions_of_bonding": 3, "is_polar": false, "nearest_neighbours_Å": {"O–H": 0.97, "Pu–O": 1.86, "Fr–O": 3.14}, "neighbours": {"Fr1": "8 O at 3.17 to 3.42 Å [4 more O at 3.95 to 4.01 Å]", "Fr2": "11 O at 3.14 to 3.67 Å [1 more O at 4.07 Å]", "Pu": "6 O (2 at 1.86, 2 at 1.88 and 2 at 2.41 Å) [PuO₆ octahedron, uneven bonds]", "O1": "2 H at 1.00 Å (105° apart) and 4 Fr (2 at 3.24 and 2 at 3.64 Å, the nearest two 131° apart)", "O2": "2 H at 0.97 and 1.00 Å (109° apart) and 4 Fr at 3.17 to 3.35 Å", "O3": "1 H at 0.97 Å, 1 Pu at 2.41 Å and 2 Fr at 3.31 and 3.67 Å", "O4": "1 Pu at 1.88 Å and 3 Fr (1 at 3.18, 1 at 3.19 and 1 at 3.42 Å)", "O5": "1 Pu at 1.86 Å and 4 Fr at 3.14 to 3.58 Å", "H1 and H2": "1 O at 1.00 Å, facing 1 O at 1.69 Å (O–H···O 172 to 177°)", "H3": "1 O at 0.97 Å, facing 1 O at 2.29 Å (O–H···O 159°)", "H4": "1 O at 0.97 Å, facing 1 O at 2.00 Å (O–H···O 149°)"}, "lowest_mixture_of_other_formulas": [{"formula": "Fr3PuO4(OH)2·H2O", "space_group": "P2_1/c", "share_of_atoms": 0.51, "formation_energy_eV_per_atom": -1.785, "structure_is_by_analogy": true}, {"formula": "FrOH·3H2O", "space_group": "P2_1/c", "share_of_atoms": 0.42, "formation_energy_eV_per_atom": -1.228, "structure_is_by_analogy": true}, {"formula": "PuO2", "space_group": "Fm-3m", "share_of_atoms": 0.041, "formation_energy_eV_per_atom": -3.613, "structure_is_from": "the Materials Project"}, {"formula": "Fr(O2)2", "space_group": "Cmce", "share_of_atoms": 0.029, "formation_energy_eV_per_atom": -0.67, "structure_is_by_analogy": true}], "energy_above_that_mixture_meV_per_atom": -2}, "structure": {"cell": {"a": 12.717, "b": 11.717, "c": 8.121, "beta": 92.42}, "sites": [["Fr", "4e", 0, 0.0647, 0.25], ["Fr", "8f", 0.1983, 0.4102, 0.4529], ["Pu", "4c", 0.25, 0.25, 0], ["O", "4e", 0, 0.5246, 0.25], ["O", "8f", 0.0699, 0.1854, 0.5861], ["O", "8f", 0.0795, 0.3403, 0.9911], ["O", "8f", 0.1874, 0.1268, 0.8852], ["O", "8f", 0.2228, 0.1819, 0.2001], ["H", "8f", 0.0125, 0.2424, 0.5674], ["H", "8f", 0.0305, 0.4234, 0.8367], ["H", "8f", 0.0609, 0.3804, 0.0896], ["H", "8f", 0.0958, 0.19, 0.7003]], "relaxed_in": "r²SCAN+U (U = 1 eV on Pu)", "before_relaxation": {"source": "a guess, made by putting other elements into another crystal's structure, with its cell estimated from like compounds, by learned potentials and a fit to DFT's volumes", "space_group": "C2/c", "cell": {"a": 13.041, "b": 11.783, "c": 8.27, "beta": 94.1}, "sites": [["Fr", "4e", 0, 0.0637, 0.25], ["Fr", "8f", 0.1986, 0.4091, 0.4526], ["Pu", "4c", 0.25, 0.25, 0], ["O", "4e", 0, 0.5236, 0.25], ["O", "8f", 0.0709, 0.182, 0.5817], ["O", "8f", 0.0832, 0.3386, 0.9853], ["O", "8f", 0.1896, 0.1258, 0.8801], ["O", "8f", 0.2237, 0.1777, 0.196], ["H", "8f", 0.0134, 0.238, 0.5682], ["H", "8f", 0.032, 0.4234, 0.8356], ["H", "8f", 0.0621, 0.3768, 0.0827], ["H", "8f", 0.1007, 0.1857, 0.6957]]}}, "notes_on_the_results": {"notes": ["The formation energy is relative to bcc Fr (a calculated form, as the solid has never been made), Pu's fitted energy, O₂'s fitted energy and H₂ molecules.", "The relaxed crystal is itself among the listed phases, one built by analogy with a form of Cs₃PuO₉H₈.", "The magnetic order is undecided, since the lowest states are too close to rank with confidence. The spins lie 7.1 Å or more apart and hardly couple, so they would be paramagnetic at all but the lowest temperatures.", "Occupations of the f shells' natural orbitals, out of 1 for each spin, with U = 1 eV on Pu: Pu, majority 0.99, 0.60, 0.59, 0.27, 0.25, 0.21, 0.20 and minority 0.52, 0.50, 0.25, 0.21, 0.20, 0.19, 0.00. These 5f orbitals are found without spin–orbit coupling, which would mix them, so the real states are combinations of them.", "The electrons with a U may settle in several states, and this is the lowest that a search found in this cell.", "The band gap runs from the top of the valence bands at the zone-boundary point k = (0.5, 0.5, −0.5) in the minority spin to the bottom of the conduction bands at Γ in the other. The least direct gap within one spin lies at the zone-boundary point k = (0.5, 0.5, −0.5). Here k is in the reciprocal axes of the conventional cell.", "Its band edges weren't searched for again with spin–orbit coupling, so its gap with that may be too wide."]}, "run_times": {"relaxation_and_ground_state": ["r²SCAN+U single point, 16 runs (spin-polarised): from 22 s (42 atoms, 12 k-points, light settings) to 4.8 min (42 atoms, 16 k-points) on 16 vCPUs (Intel Xeon), summing to 23 min.", "r²SCAN+U single point (42 atoms, 12 k-points, light settings): 52 s on 4 vCPUs (Intel Xeon).", "r²SCAN+U search for the lowest filling of the orbitals, 2 runs (42 atoms, 4 k-points, spin-polarised, light settings): 64 to 68 s each on 4 vCPUs (Intel Xeon).", "r²SCAN+U relaxation (42 atoms, 16 k-points, spin-polarised, 11 steps): 3.1 min on 16 vCPUs (AMD EPYC).", "r²SCAN+U single point with band energies, 3 runs (42 atoms, spin-polarised): from 51 s (75 k-points, bands at 28 k-points) to 73 s (12 k-points, bands at 14 k-points) on 16 vCPUs, summing to 3.1 min.", "r²SCAN+U+SOC single point with band energies (42 atoms, 12 k-points, bands at 14 k-points): 3.2 min on 16 vCPUs (AMD EPYC).", "Together these used 8.8 vCPU-hours."]}}